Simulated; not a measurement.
{"formula": "Ca2AcSnN", "space_group": "P4/mmm", "property": "plasma frequency and Fermi velocity", "method": {"name": "r²SCAN+rVV10", "program": "The DFT code and BoltzTraP2 26.3.1", "known_error": "In our tests on 28 metals, its plasma frequencies missed the measured ones by 13% in the median and were mostly too high, most of all in the magnets Fe and FeSn, at 1.7 and 2.6 times the measured."}, "notes": ["BoltzTraP2 interpolated the bands from 6840 irreducible k-points. The sums over the Fermi surface are at 300 K, without spin–orbit coupling. The plasma frequency is Drude's, unscreened. All electrons are taken to have one mean free path λ, which isn't calculated. Correlations that make electrons heavier are left out."], "caution": "Some of these results are doubtful; see the notes after them.", "structure": {"cell": {"a": 4.954, "c": 5.228}, "sites": [["Ca", "2e", 0, 0.5, 0.5], ["Ac", "1a", 0, 0, 0], ["Sn", "1c", 0.5, 0.5, 0], ["N", "1b", 0, 0, 0.5]], "relaxed_in": "r²SCAN+rVV10", "starting_structure": "a calculated one from the Alexandria database"}, "values": {"plasma_frequency_eV": 0.88, "rms_fermi_velocity_1e5_m_per_s": 5.55, "resistivity_times_mean_free_path_1e-16_ohm_m2": 381, "lowest_plasma_frequency_eV": 0.39, "highest_plasma_frequency_eV": 1.04, "resistivity_times_mean_free_path_along_best_axis_1e-16_ohm_m2": 280, "resistivity_times_mean_free_path_along_worst_axis_1e-16_ohm_m2": null}, "ground_state": {"method": "r²SCAN+rVV10", "program": "dft", "energy_above_hull_meV_per_atom": 0, "magnetic_order": "none"}, "notes_on_the_results": {"notes": ["The plasma frequency is 1.04 eV in the ab plane and 0.39 along c, with a root mean square of 0.88. On their own k-mesh, these sums have 0.025 states per eV and atom at the Fermi level.", "The resistivity times λ is 280 × 10⁻¹⁶ Ω m² in the ab plane and 1300 along c, with a harmonic mean of 381. A product of over 999 isn't given as a value, since it is only rough, and the k-mesh's noise can make it far too low.", "In this method it has few carriers, whose number rests on a slight overlap of the bands, so these figures are only rough.", "The remaining notes are on the crystal's structure and ground state.", "The ground state's bands, in r²SCAN+rVV10, touch or overlap only slightly, and that functional can close a real gap."]}, "run_times": {"this_property": ["r²SCAN+rVV10 single point with band energies, 2 runs (5 atoms, 320 k-points): 21 s (bands at 70 k-points) and 27 s (bands at 164 k-points) on 4 vCPUs (Intel Xeon).", "r²SCAN+rVV10 single point with band energies, 10 runs (5 atoms, 320 k-points): from 9 s (bands at 320 k-points) to 1.7 min (bands at 3,420 k-points) on 16 vCPUs (Intel Xeon), summing to 5.3 min.", "BoltzTraP2, band interpolation and Boltzmann transport, 5 runs (5 atoms, 4 bands): from 5 s (164 irreducible k-points) to 53 s (2,548 irreducible k-points) on 4 vCPUs (Intel Xeon), summing to 83 s.", "BoltzTraP2, band interpolation and Boltzmann transport (5 atoms, 4 bands, 6,840 irreducible k-points): 3.0 min on 32 vCPUs (AMD EPYC).", "Together these used 3.1 vCPU-hours."]}}